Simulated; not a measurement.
{"material": "amorphous Sc₀.₅Ti₀.₅O₁.₀₇N₀.₄₆ on In₂AsP", "family": "amorphous insulators on silicon, germanium and other cubic channels", "design": {"channel": "In2AsP", "host": "Ti", "guest": "Sc", "share": 0.5, "nitrogen": 0.3}, "what": "one periodic stack of amorphous Sc₀.₅Ti₀.₅O₁.₀₇N₀.₄₆ and In₂AsP(001), with two interfaces", "formula": "In48Sc31Ti31As20N31O74P20", "method": "A stack is periodic, with two abrupt interfaces on In₂AsP(001), and has no native oxide, interlayer, hydrogen or fixed charge. Both of the channel's faces end in In. The insulator has just enough extra anions to take the electrons of the faces' cut bonds. The channel is an unstrained, ordered cell of eight atoms, and not a random alloy. The insulator was melted and quenched between the faces by the learned potential PET-MAD, with every mass set to 25 u, under restraints that keep the channel whole, its back bonds free of anions, the anions apart and the film unpolarised. Then r²SCAN relaxed it for up to about eight steps at one k-point, with the channel's inner planes held, and lined up the two sides by the potentials at their atoms. The insulator's edges are medians over 6 cells of the glass alone, which PET-MAD quenched and r²SCAN relaxed. They are from PBE0 with 1/ε∞ of exact exchange, in one snapshot of PET-MAD's zero-point and 300 K vibrations. The channel's edges are HSE06's at r²SCAN's lattice, with the valence edge raised as spin–orbit coupling raises r²SCAN's. The code is our DFT code, but for the channel's lattice and spin–orbit shift and the glass's ε∞, which are VASP's.", "check_against_measurements": {"summary": "This method failed its check, against internal photoemission from one group on 12 channels and photoemission from seven groups on silicon. Between channels, a change in the insulator's conduction edge over the channel's valence edge was 0.68 eV off (root mean square), where 0.5 was allowed and predicting no change gives 0.70. A change of insulator was 0.69 eV off for electrons, against 0.64, and 0.87 for holes, against 0.92. Without silica, both were about twice as far off as predicting no change. Against internal photoemission, the conduction edges of insulators other than silica lay 0.5 eV too low on silicon, on average, and 0.5 eV too high on germanium. Barriers for holes were 0.7 eV too high on average, and Al₂O₃'s and HfO₂'s on silicon 0.9 to 2.3 eV too high. Nine of the alloy channels weren't compared, SiGe among them. The channel's gap, which the barrier for electrons subtracts, is unchecked, as are the density, the permittivity and the bonds.", "properties": {}}, "caveats": ["The potential feels no long-range field, and it sets where the ions near the interface end up, and so the interface's dipole. Melting eight pairs again in r²SCAN moved their mean barriers by up to 0.7 eV, and the standard errors leave that out.", "A stack has a gap if r²SCAN gives it over 0.3 eV at its one k-point. The others are averaged in, and the mean is unsound if they are the majority.", "By our own rule, a cell is partly crystallised if its cations' strongest Bragg peak is over half a perfect crystal's. Glassy ones have 0.15 to 0.4 of it, and some lie between.", "The hybrid's gaps of these glasses can miss those of real films by about 2 eV either way. Silica's is 9.9 eV against a measured 8.9 (Afanas'ev and Stesmans, 2000)."], "this_stack": {"electron_barrier_ev": 1.791, "hole_barrier_ev": 1.157, "r2scan_gap_at_one_k_point_ev": 1.31}, "mean_of_all_stacks": {"electron_barrier_ev": 1.579, "hole_barrier_ev": 1.369, "percent_with_a_gap": 90.0}, "partly_crystallised": false, "strongest_bragg_peak_of_the_cations": 0.32, "mean_atom_of_the_channel_faces": {"bonds_to_insulator_anions": 2.125, "bonds_to_insulator_cations": 0.375, "bonds_along_the_face": 0.0, "share_with_under_four_bonds": 0.062}, "largest_force_left_ev_angstrom": 0.138, "quench_ps": 14.1, "structure_from_learned_potential": {"lattice_angstrom": [[12.012, 0.0, 0.0], [0.0, 12.012, 0.0], [0.0, 0.0, 32.053]], "sites_fractional": [["In", 0.9631, 0.9512, 0.475], ["In", 0.2569, 0.254, 0.4669], ["In", 0.0455, 0.5545, 0.476], ["In", 0.2597, 0.7593, 0.4645], ["In", 0.4891, 0.0199, 0.4813], ["In", 0.7039, 0.2368, 0.4683], ["In", 0.54, 0.5511, 0.4784], ["In", 0.7522, 0.7594, 0.4388], ["P", 0.1242, 0.3856, 0.429], ["As", 0.3818, 0.127, 0.4204], ["P", 0.121, 0.8806, 0.4228], ["As", 0.39, 0.6264, 0.4235], ["P", 0.6156, 0.3879, 0.4246], ["As", 0.8678, 0.1193, 0.4305], ["P", 0.6079, 0.8981, 0.4208], ["As", 0.8976, 0.614, 0.4152], ["In", 0.0026, 0.2508, 0.3796], ["In", 0.246, 0.0026, 0.3754], ["In", 0.0121, 0.7552, 0.3725], ["In", 0.2482, 0.5001, 0.377], ["In", 0.5078, 0.2559, 0.3748], ["In", 0.7474, 0.0069, 0.375], ["In", 0.5059, 0.7551, 0.374], ["In", 0.7461, 0.496, 0.3751], ["P", 0.125, 0.125, 0.3279], ["As", 0.375, 0.375, 0.3279], ["P", 0.125, 0.625, 0.3279], ["As", 0.375, 0.875, 0.3279], ["P", 0.625, 0.125, 0.3279], ["As", 0.875, 0.375, 0.3279], ["P", 0.625, 0.625, 0.3279], ["As", 0.875, 0.875, 0.3279], ["In", 0.004, 0.0, 0.2811], ["In", 0.246, 0.25, 0.2811], ["In", 0.004, 0.5, 0.2811], ["In", 0.246, 0.75, 0.2811], ["In", 0.504, 0.0, 0.2811], ["In", 0.746, 0.25, 0.2811], ["In", 0.504, 0.5, 0.2811], ["In", 0.746, 0.75, 0.2811], ["P", 0.125, 0.375, 0.2342], ["As", 0.375, 0.125, 0.2342], ["P", 0.125, 0.875, 0.2342], ["As", 0.375, 0.625, 0.2342], ["P", 0.625, 0.375, 0.2342], ["As", 0.875, 0.125, 0.2342], ["P", 0.625, 0.875, 0.2342], ["As", 0.875, 0.625, 0.2342], ["In", 0.004, 0.25, 0.1874], ["In", 0.246, 0.0, 0.1874], ["In", 0.004, 0.75, 0.1874], ["In", 0.246, 0.5, 0.1874], ["In", 0.504, 0.25, 0.1874], ["In", 0.746, 0.0, 0.1874], ["In", 0.504, 0.75, 0.1874], ["In", 0.746, 0.5, 0.1874], ["P", 0.125, 0.125, 0.1405], ["As", 0.375, 0.375, 0.1405], ["P", 0.125, 0.625, 0.1405], ["As", 0.375, 0.875, 0.1405], ["P", 0.625, 0.125, 0.1405], ["As", 0.875, 0.375, 0.1405], ["P", 0.625, 0.625, 0.1405], ["As", 0.875, 0.875, 0.1405], ["In", 0.001, 0.0012, 0.0947], ["In", 0.2425, 0.2558, 0.0929], ["In", 0.0014, 0.5004, 0.0914], ["In", 0.243, 0.7498, 0.094], ["In", 0.4981, 0.0076, 0.094], ["In", 0.7422, 0.2583, 0.0937], ["In", 0.4985, 0.5082, 0.0924], ["In", 0.7392, 0.756, 0.0926], ["P", 0.1259, 0.3751, 0.0389], ["As", 0.3758, 0.1371, 0.0453], ["P", 0.1206, 0.874, 0.0467], ["As", 0.3665, 0.633, 0.0416], ["P", 0.6244, 0.3879, 0.0458], ["As", 0.8696, 0.1261, 0.0494], ["P", 0.6131, 0.885, 0.0447], ["As", 0.8585, 0.6214, 0.0449], ["In", 0.0127, 0.2218, 0.0006], ["In", 0.2398, 0.01, 0.0034], ["In", 0.0093, 0.7327, 0.0058], ["In", 0.281, 0.4727, 0.9946], ["In", 0.5196, 0.2525, 0.9985], ["In", 0.7255, 0.0201, 0.0015], ["In", 0.4662, 0.7917, 0.9963], ["In", 0.7048, 0.5282, 0.9929], ["Ti", 0.7379, 0.0957, 0.7346], ["Ti", 0.0052, 0.8334, 0.5733], ["O", 0.0564, 0.1086, 0.7226], ["Ti", 0.7748, 0.7123, 0.834], ["N", 0.6268, 0.3912, 0.6637], ["N", 0.7746, 0.1076, 0.7929], ["Sc", 0.702, 0.4437, 0.6065], ["Ti", 0.5843, 0.5452, 0.684], ["O", 0.365, 0.9245, 0.9715], ["Sc", 0.0345, 0.7599, 0.6609], ["N", 0.9975, 0.4461, 0.8856], ["N", 0.6241, 0.1023, 0.8809], ["O", 0.8715, 0.636, 0.791], ["O", 0.8549, 0.7967, 0.5765], ["N", 0.0585, 0.7604, 0.7919], ["O", 0.5141, 0.9562, 0.5449], ["O", 0.4884, 0.8247, 0.7704], ["N", 0.2524, 0.825, 0.5668], ["Ti", 0.5224, 0.2061, 0.8654], ["Sc", 0.0105, 0.3238, 0.6175], ["Ti", 0.6924, 0.3187, 0.7114], ["Ti", 0.3059, 0.5016, 0.7994], ["Sc", 0.7351, 0.3056, 0.8146], ["Sc", 0.4091, 0.9635, 0.7982], ["Sc", 0.3798, 0.4161, 0.708], ["Sc", 0.2305, 0.7732, 0.808], ["Sc", 0.055, 0.0865, 0.5846], ["O", 0.5044, 0.5573, 0.9064], ["Sc", 0.2906, 0.8871, 0.7076], ["Sc", 0.3442, 0.6495, 0.8978], ["N", 0.011, 0.8736, 0.7103], ["O", 0.2648, 0.588, 0.6017], ["O", 0.3639, 0.3751, 0.7725], ["O", 0.3909, 0.2349, 0.8974], ["Ti", 0.7577, 0.8769, 0.6928], ["O", 0.6521, 0.7293, 0.5602], ["O", 0.6735, 0.6546, 0.8739], ["O", 0.3542, 0.3195, 0.5193], ["Sc", 0.5091, 0.0663, 0.6956], ["Ti", 0.4706, 0.6859, 0.7437], ["N", 0.0479, 0.9507, 0.5338], ["N", 0.0395, 0.913, 0.621], ["Sc", 0.1645, 0.4817, 0.8765], ["N", 0.3825, 0.736, 0.702], ["O", 0.9362, 0.5931, 0.5251], ["O", 0.7056, 0.8211, 0.9259], ["Ti", 0.0015, 0.0067, 0.6803], ["Ti", 0.111, 0.4699, 0.7384], ["N", 0.4103, 0.6922, 0.5338], ["Ti", 0.605, 0.7154, 0.9224], ["Ti", 0.1308, 0.0331, 0.7695], ["O", 0.1616, 0.2273, 0.6095], ["Sc", 0.2756, 0.2066, 0.5629], ["O", 0.3385, 0.6461, 0.7842], ["Sc", 0.2026, 0.2004, 0.6733], ["O", 0.6864, 0.6414, 0.4812], ["Sc", 0.4564, 0.2172, 0.7713], ["O", 0.3375, 0.8571, 0.8467], ["O", 0.139, 0.3216, 0.7443], ["O", 0.2339, 0.7745, 0.9234], ["O", 0.0188, 0.8949, 0.9105], ["O", 0.6509, 0.1615, 0.972], ["O", 0.2024, 0.7819, 0.663], ["N", 0.9586, 0.4371, 0.7271], ["O", 0.801, 0.8195, 0.7459], ["O", 0.0083, 0.649, 0.7124], ["O", 0.5955, 0.7084, 0.7032], ["Sc", 0.4135, 0.4029, 0.9096], ["N", 0.8496, 0.0457, 0.8697], ["N", 0.2406, 0.9186, 0.7688], ["Ti", 0.9232, 0.1162, 0.8207], ["Sc", 0.5851, 0.0859, 0.574], ["O", 0.8099, 0.2745, 0.8717], ["Sc", 0.1112, 0.2988, 0.8063], ["O", 0.7329, 0.3815, 0.7608], ["O", 0.1924, 0.1459, 0.8005], ["N", 0.1422, 0.4943, 0.7975], ["O", 0.0476, 0.4405, 0.574], ["O", 0.8288, 0.3138, 0.6093], ["Sc", 0.7957, 0.69, 0.5255], ["O", 0.9769, 0.2138, 0.5578], ["N", 0.0238, 0.6612, 0.9481], ["O", 0.8052, 0.5788, 0.5854], ["O", 0.0586, 0.2931, 0.6754], ["N", 0.9192, 0.7044, 0.8698], ["Sc", 0.2229, 0.9149, 0.6229], ["O", 0.5994, 0.6678, 0.9779], ["O", 0.6264, 0.6074, 0.6249], ["Ti", 0.6476, 0.8533, 0.777], ["O", 0.4147, 0.9452, 0.6675], ["Ti", 0.4066, 0.836, 0.5535], ["O", 0.459, 0.7747, 0.9203], ["Sc", 0.268, 0.1687, 0.8615], ["N", 0.6421, 0.9548, 0.7211], ["O", 0.1987, 0.0235, 0.6722], ["O", 0.5817, 0.9754, 0.806], ["O", 0.7063, 0.4705, 0.8329], ["O", 0.4352, 0.5234, 0.662], ["O", 0.5721, 0.2634, 0.8141], ["N", 0.6075, 0.1936, 0.7292], ["Ti", 0.9686, 0.2762, 0.7276], ["Ti", 0.0148, 0.644, 0.8251], ["O", 0.4099, 0.1265, 0.8281], ["O", 0.678, 0.8438, 0.6405], ["O", 0.4606, 0.7688, 0.6059], ["O", 0.7871, 0.3198, 0.5158], ["O", 0.0361, 0.1854, 0.8659], ["N", 0.4411, 0.1955, 0.58], ["Ti", 0.5353, 0.6441, 0.5726], ["O", 0.7568, 0.1113, 0.5779], ["Ti", 0.9544, 0.766, 0.7494], ["Ti", 0.6465, 0.4904, 0.8867], ["Ti", 0.0826, 0.7488, 0.9059], ["O", 0.2087, 0.3263, 0.8582], ["O", 0.5513, 0.5109, 0.5429], ["Ti", 0.949, 0.3005, 0.8908], ["O", 0.5694, 0.35, 0.8912], ["O", 0.7509, 0.5457, 0.7061], ["N", 0.9516, 0.2516, 0.7881], ["O", 0.6525, 0.6968, 0.791], ["Sc", 0.7964, 0.1406, 0.6429], ["O", 0.2181, 0.0373, 0.897], ["O", 0.4125, 0.3722, 0.9714], ["Ti", 0.9675, 0.5598, 0.5819], ["O", 0.8531, 0.7233, 0.6588], ["O", 0.9623, 0.1226, 0.6347], ["Ti", 0.8296, 0.2382, 0.5585], ["N", 0.7501, 0.8617, 0.8326], ["O", 0.853, 0.8197, 0.4885], ["N", 0.5745, 0.1706, 0.5096], ["N", 0.1714, 0.6475, 0.5043], ["Sc", 0.7607, 0.1448, 0.9184], ["O", 0.9326, 0.2308, 0.9415], ["N", 0.2092, 0.1263, 0.5088], ["O", 0.9423, 0.4956, 0.6412], ["O", 0.3374, 0.9098, 0.4967], ["O", 0.4141, 0.0679, 0.7466], ["O", 0.2714, 0.5154, 0.9295], ["Ti", 0.4998, 0.289, 0.5395], ["N", 0.7497, 0.5008, 0.9306], ["Sc", 0.6987, 0.5446, 0.7692], ["O", 0.0478, 0.6899, 0.5972], ["Sc", 0.5099, 0.2715, 0.6357], ["Sc", 0.8457, 0.8909, 0.8992], ["O", 0.6009, 0.1262, 0.6407], ["O", 0.0115, 0.0027, 0.8019], ["O", 0.3403, 0.5084, 0.8545], ["Sc", 0.3262, 0.9036, 0.9089], ["N", 0.5303, 0.5248, 0.7384], ["N", 0.8343, 0.0105, 0.6866], ["Ti", 0.8993, 0.5456, 0.692], ["Ti", 0.2526, 0.6658, 0.5542], ["Sc", 0.2974, 0.6266, 0.6607], ["N", 0.8183, 0.2263, 0.7035], ["O", 0.6049, 0.3281, 0.5821], ["Ti", 0.2102, 0.982, 0.5255], ["Sc", 0.0542, 0.0582, 0.9134], ["N", 0.3735, 0.2603, 0.6805], ["N", 0.1533, 0.659, 0.8609], ["O", 0.2305, 0.0409, 0.5806], ["Ti", 0.7529, 0.7227, 0.6154], ["O", 0.8229, 0.0066, 0.9486], ["Ti", 0.7077, 0.0233, 0.8384], ["Sc", 0.9042, 0.5706, 0.9135], ["O", 0.2342, 0.5131, 0.7046], ["O", 0.1099, 0.0957, 0.9722], ["Sc", 0.5141, 0.8094, 0.6625]]}, "structure_after_r2scan": {"lattice_angstrom": [[12.012, 0.0, 0.0], [0.0, 12.012, 0.0], [0.0, 0.0, 32.053]], "sites_fractional": [["In", 0.9689, 0.9422, 0.4789], ["In", 0.2592, 0.2486, 0.4672], ["In", 0.0539, 0.5505, 0.4751], ["In", 0.2618, 0.7604, 0.4634], ["In", 0.4858, 0.0249, 0.4841], ["In", 0.7028, 0.239, 0.4704], ["In", 0.5248, 0.5667, 0.4817], ["In", 0.7524, 0.7578, 0.4409], ["P", 0.1251, 0.3808, 0.4289], ["As", 0.385, 0.1253, 0.4199], ["P", 0.1202, 0.8799, 0.4228], ["As", 0.3877, 0.6261, 0.4212], ["P", 0.6138, 0.3902, 0.4259], ["As", 0.8673, 0.1134, 0.4331], ["P", 0.6085, 0.8964, 0.4226], ["As", 0.8982, 0.6131, 0.416], ["In", 0.9983, 0.2463, 0.3811], ["In", 0.2459, 0.0028, 0.3761], ["In", 0.0109, 0.7543, 0.3729], ["In", 0.2465, 0.4977, 0.377], ["In", 0.5114, 0.258, 0.3758], ["In", 0.7471, 0.0055, 0.3764], ["In", 0.508, 0.7566, 0.3743], ["In", 0.7451, 0.4945, 0.3765], ["P", 0.125, 0.125, 0.3279], ["As", 0.375, 0.375, 0.3279], ["P", 0.125, 0.625, 0.3279], ["As", 0.375, 0.875, 0.3279], ["P", 0.625, 0.125, 0.3279], ["As", 0.875, 0.375, 0.3279], ["P", 0.625, 0.625, 0.3279], ["As", 0.875, 0.875, 0.3279], ["In", 0.004, 0.0, 0.2811], ["In", 0.246, 0.25, 0.2811], ["In", 0.004, 0.5, 0.2811], ["In", 0.246, 0.75, 0.2811], ["In", 0.504, 0.0, 0.2811], ["In", 0.746, 0.25, 0.2811], ["In", 0.504, 0.5, 0.2811], ["In", 0.746, 0.75, 0.2811], ["P", 0.125, 0.375, 0.2342], ["As", 0.375, 0.125, 0.2342], ["P", 0.125, 0.875, 0.2342], ["As", 0.375, 0.625, 0.2342], ["P", 0.625, 0.375, 0.2342], ["As", 0.875, 0.125, 0.2342], ["P", 0.625, 0.875, 0.2342], ["As", 0.875, 0.625, 0.2342], ["In", 0.004, 0.25, 0.1874], ["In", 0.246, 0.0, 0.1874], ["In", 0.004, 0.75, 0.1874], ["In", 0.246, 0.5, 0.1874], ["In", 0.504, 0.25, 0.1874], ["In", 0.746, 0.0, 0.1874], ["In", 0.504, 0.75, 0.1874], ["In", 0.746, 0.5, 0.1874], ["P", 0.125, 0.125, 0.1405], ["As", 0.375, 0.375, 0.1405], ["P", 0.125, 0.625, 0.1405], ["As", 0.375, 0.875, 0.1405], ["P", 0.625, 0.125, 0.1405], ["As", 0.875, 0.375, 0.1405], ["P", 0.625, 0.625, 0.1405], ["As", 0.875, 0.875, 0.1405], ["In", 0.0049, 0.9971, 0.0947], ["In", 0.2462, 0.2509, 0.0924], ["In", 0.0039, 0.4972, 0.0912], ["In", 0.2463, 0.7454, 0.0935], ["In", 0.5019, 0.0028, 0.0936], ["In", 0.7475, 0.2518, 0.094], ["In", 0.5007, 0.5044, 0.092], ["In", 0.7419, 0.7521, 0.0927], ["P", 0.1257, 0.3657, 0.0389], ["As", 0.3796, 0.1299, 0.0451], ["P", 0.1233, 0.869, 0.0464], ["As", 0.3665, 0.6234, 0.0414], ["P", 0.6252, 0.3756, 0.0471], ["As", 0.8717, 0.1177, 0.0491], ["P", 0.6137, 0.8752, 0.045], ["As", 0.8607, 0.6164, 0.0453], ["In", 0.0187, 0.2063, 0.0003], ["In", 0.2486, 0.9987, 0.003], ["In", 0.0112, 0.7269, 0.0054], ["In", 0.2834, 0.4589, 0.9953], ["In", 0.5273, 0.2381, 0.998], ["In", 0.7316, 0.0049, 0.0017], ["In", 0.4708, 0.7763, 0.9958], ["In", 0.7074, 0.5157, 0.9963], ["Ti", 0.733, 0.0673, 0.737], ["Ti", 0.0176, 0.8109, 0.5738], ["O", 0.0765, 0.0748, 0.7236], ["Ti", 0.7683, 0.6881, 0.8355], ["N", 0.6485, 0.3672, 0.666], ["N", 0.7785, 0.0871, 0.7943], ["Sc", 0.7252, 0.4148, 0.6091], ["Ti", 0.592, 0.513, 0.6834], ["O", 0.3704, 0.9104, 0.9714], ["Sc", 0.0521, 0.7323, 0.66], ["N", 0.0001, 0.4266, 0.8877], ["N", 0.6333, 0.081, 0.8814], ["O", 0.8657, 0.6006, 0.7954], ["O", 0.8653, 0.7702, 0.5775], ["N", 0.0561, 0.7327, 0.7939], ["O", 0.5129, 0.9579, 0.5478], ["O", 0.4804, 0.8044, 0.7648], ["N", 0.2739, 0.8097, 0.57], ["Ti", 0.5252, 0.181, 0.8689], ["Sc", 0.0158, 0.3037, 0.6159], ["Ti", 0.694, 0.2912, 0.7156], ["Ti", 0.3147, 0.4786, 0.8005], ["Sc", 0.7329, 0.2803, 0.8182], ["Sc", 0.4095, 0.9368, 0.7995], ["Sc", 0.381, 0.3842, 0.7114], ["Sc", 0.2309, 0.7418, 0.8109], ["Sc", 0.074, 0.0589, 0.5938], ["O", 0.5031, 0.5329, 0.9091], ["Sc", 0.3157, 0.8216, 0.7144], ["Sc", 0.3543, 0.6273, 0.8998], ["N", 0.017, 0.845, 0.7088], ["O", 0.2981, 0.5646, 0.5968], ["O", 0.3673, 0.3468, 0.7755], ["O", 0.3932, 0.2111, 0.9009], ["Ti", 0.7679, 0.8524, 0.6961], ["O", 0.6596, 0.7003, 0.5613], ["O", 0.6584, 0.6338, 0.872], ["O", 0.3499, 0.3174, 0.5187], ["Sc", 0.4806, 0.0737, 0.6929], ["Ti", 0.4923, 0.6485, 0.7446], ["N", 0.062, 0.9326, 0.5363], ["N", 0.0495, 0.8819, 0.6222], ["Sc", 0.1674, 0.4592, 0.8769], ["N", 0.4056, 0.6841, 0.6982], ["O", 0.9455, 0.5823, 0.5245], ["O", 0.7202, 0.7874, 0.9285], ["Ti", 0.0094, 0.9825, 0.6807], ["Ti", 0.1178, 0.4507, 0.7379], ["N", 0.425, 0.6816, 0.531], ["Ti", 0.6152, 0.6866, 0.9256], ["Ti", 0.1414, 0.0049, 0.7716], ["O", 0.1682, 0.2187, 0.6126], ["Sc", 0.2765, 0.2011, 0.5636], ["O", 0.3427, 0.6218, 0.7825], ["Sc", 0.1918, 0.1857, 0.6774], ["O", 0.6839, 0.6359, 0.4813], ["Sc", 0.4566, 0.1893, 0.7761], ["O", 0.3421, 0.8212, 0.8491], ["O", 0.1497, 0.2989, 0.739], ["O", 0.242, 0.7491, 0.9261], ["O", 0.0252, 0.8699, 0.9118], ["O", 0.658, 0.1462, 0.9718], ["O", 0.2202, 0.7546, 0.6653], ["N", 0.9642, 0.4162, 0.7285], ["O", 0.8122, 0.7811, 0.746], ["O", 0.0226, 0.6199, 0.7124], ["O", 0.6093, 0.6796, 0.7042], ["Sc", 0.4134, 0.3794, 0.9117], ["N", 0.8538, 0.0191, 0.8699], ["N", 0.2443, 0.8842, 0.7704], ["Ti", 0.9316, 0.0926, 0.8214], ["Sc", 0.5817, 0.0944, 0.5754], ["O", 0.822, 0.2506, 0.8717], ["Sc", 0.131, 0.272, 0.8021], ["O", 0.7443, 0.3555, 0.7642], ["O", 0.2088, 0.1187, 0.8012], ["N", 0.1545, 0.4665, 0.7964], ["O", 0.0513, 0.4206, 0.5713], ["O", 0.8397, 0.2826, 0.6099], ["Sc", 0.8016, 0.674, 0.5251], ["O", 0.9916, 0.1812, 0.5616], ["N", 0.0277, 0.6399, 0.9507], ["O", 0.8127, 0.5536, 0.5841], ["O", 0.0416, 0.2607, 0.6754], ["N", 0.9099, 0.6826, 0.8719], ["Sc", 0.25, 0.8989, 0.6278], ["O", 0.599, 0.6483, 0.9824], ["O", 0.6309, 0.5789, 0.6257], ["Ti", 0.6405, 0.8299, 0.7769], ["O", 0.4014, 0.9142, 0.6703], ["Ti", 0.4232, 0.8236, 0.5543], ["O", 0.4683, 0.7518, 0.924], ["Sc", 0.2712, 0.1446, 0.8644], ["N", 0.651, 0.9224, 0.7252], ["O", 0.1707, 0.0259, 0.6578], ["O", 0.5804, 0.946, 0.8086], ["O", 0.7061, 0.4458, 0.8354], ["O", 0.4455, 0.4622, 0.6594], ["O", 0.5706, 0.2429, 0.818], ["N", 0.6049, 0.1668, 0.732], ["Ti", 0.9637, 0.2581, 0.7284], ["Ti", 0.0065, 0.6235, 0.8287], ["O", 0.4156, 0.0976, 0.833], ["O", 0.6931, 0.8136, 0.6434], ["O", 0.4784, 0.7496, 0.6063], ["O", 0.8052, 0.2938, 0.5181], ["O", 0.0452, 0.1556, 0.8675], ["N", 0.4386, 0.2086, 0.5816], ["Ti", 0.5413, 0.6202, 0.575], ["O", 0.7539, 0.0915, 0.5792], ["Ti", 0.9634, 0.7404, 0.7476], ["Ti", 0.6437, 0.4702, 0.8882], ["Ti", 0.0935, 0.7259, 0.9092], ["O", 0.2107, 0.3027, 0.8589], ["O", 0.537, 0.4873, 0.5411], ["Ti", 0.9613, 0.2773, 0.8905], ["O", 0.5731, 0.3278, 0.8948], ["O", 0.7608, 0.5223, 0.7077], ["N", 0.9696, 0.224, 0.7885], ["O", 0.6461, 0.6694, 0.7886], ["Sc", 0.7963, 0.1172, 0.6449], ["O", 0.2241, 0.01, 0.8986], ["O", 0.4137, 0.3555, 0.9735], ["Ti", 0.9755, 0.5411, 0.5806], ["O", 0.8706, 0.6814, 0.6569], ["O", 0.9559, 0.0868, 0.6357], ["Ti", 0.8439, 0.2051, 0.5592], ["N", 0.7498, 0.8369, 0.8319], ["O", 0.8556, 0.8112, 0.4908], ["N", 0.5692, 0.1774, 0.5108], ["N", 0.1804, 0.6443, 0.5039], ["Sc", 0.771, 0.1223, 0.9183], ["O", 0.9389, 0.2117, 0.9416], ["N", 0.2216, 0.1143, 0.5082], ["O", 0.9487, 0.4678, 0.6399], ["O", 0.346, 0.899, 0.497], ["O", 0.4147, 0.044, 0.75], ["O", 0.2733, 0.493, 0.9301], ["Ti", 0.497, 0.3011, 0.5399], ["N", 0.7434, 0.5016, 0.9322], ["Sc", 0.7212, 0.5203, 0.7711], ["O", 0.0673, 0.6652, 0.5958], ["Sc", 0.5085, 0.2788, 0.6364], ["Sc", 0.8529, 0.8632, 0.8995], ["O", 0.5887, 0.1184, 0.6411], ["O", 0.0194, 0.9789, 0.8035], ["O", 0.3432, 0.4902, 0.8559], ["Sc", 0.3335, 0.8795, 0.9097], ["N", 0.5331, 0.4921, 0.7375], ["N", 0.8362, 0.989, 0.6905], ["Ti", 0.9062, 0.5233, 0.6907], ["Ti", 0.2666, 0.6545, 0.5531], ["Sc", 0.3133, 0.5878, 0.6574], ["N", 0.8175, 0.2011, 0.7061], ["O", 0.6138, 0.3199, 0.5837], ["Ti", 0.2226, 0.9735, 0.5271], ["Sc", 0.0607, 0.0335, 0.9145], ["N", 0.3832, 0.2252, 0.6856], ["N", 0.1488, 0.6368, 0.8627], ["O", 0.25, 0.0267, 0.5812], ["Ti", 0.7661, 0.6958, 0.6159], ["O", 0.8293, 0.9838, 0.9494], ["Ti", 0.7137, 0.9988, 0.8385], ["Sc", 0.9069, 0.5514, 0.9165], ["O", 0.24, 0.484, 0.7012], ["O", 0.1172, 0.0823, 0.9721], ["Sc", 0.5282, 0.7863, 0.6643]]}, "definitions": "The barrier for holes is the channel's valence edge less the insulator's, and that for electrons is the insulator's conduction edge less the channel's. By our own rule, the glass's valence edge passes over one filled level for every 20 anions, which in oxides usually puts it 0.2 to 0.7 eV under the highest, and with nitrogen can put it further. Its conduction edge passes over up to as many empty levels that are spread over fewer than ten atoms.", "run_times": ["r²SCAN and HSE06 on the channel's crystal in our DFT code (8 atoms): 118 s on 16 vCPUs (AMD EPYC).", "melt, quench and vibrations of the glass with PET-MAD, 6 runs (106 atoms): 1,530 to 4,937 s each on 4 vCPUs (AMD EPYC).", "r²SCAN relaxation of the glass in our DFT code, 6 runs (106 atoms): 172 to 680 s each on 16 vCPUs (AMD EPYC, Intel Xeon).", "levels of the glass in our DFT code, once with HSE06 and twice with dielectric-dependent PBE0, 6 runs (106 atoms): 257 to 718 s each on 16 vCPUs (AMD EPYC, Intel Xeon).", "melt and quench of the insulator on the channel with PET-MAD, 10 runs (255 atoms): 918 to 1,456 s each on 16 vCPUs (AMD EPYC).", "r²SCAN relaxation of the stack in our DFT code, 10 runs (255 atoms): 336 to 811 s each on 16 vCPUs (AMD EPYC, Intel Xeon)."]}